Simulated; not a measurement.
{"formula": "Na3SbS4", "space_group": "I-43m", "property": "effective masses", "method": {"name": "r²SCAN without spin–orbit coupling or phonons, as the bare bands' conductivity masses, averaged over each edge's carriers at 300 K", "program": "The DFT code and BoltzTraP2 26.3.1", "known_error": "In our tests against HSE06 with spin–orbit coupling, r²SCAN's mean masses were 8% off for the electrons of 12 semiconductors and 13% off for the holes of nine, which were mostly too light."}, "notes": ["The distance to the next band is the least at one k-point, among the states within 0.1 eV of the edge.", "The remaining notes are on the crystal's structure and ground state.", "The gap in r²SCAN is typically 20 to 30% too narrow, by our tests."], "caution": "Some of these results are doubtful; see the notes after them.", "structure": {"cell": {"a": 7.177}, "sites": [["Na", "6b", 0, 0.5, 0.5], ["Sb", "2a", 0, 0, 0], ["S", "8c", 0.1887, 0.1887, 0.1887]], "relaxed_in": "r²SCAN", "starting_structure": "a calculated one from the Materials Project"}, "values": {"electron_mass_mₑ": 1.0, "electron_density_of_states_mass_mₑ": 0.99, "effective_density_of_conduction_states_at_300_K_per_cm3": 2.5e+19, "conduction_bottom_at": "H", "distance_to_the_next_conduction_band_eV": 1.84, "hole_mass_mₑ": 1.6, "hole_density_of_states_mass_mₑ": 3.1, "effective_density_of_valence_states_at_300_K_per_cm3": 1.3e+20, "valence_top_at": "H", "distance_to_the_next_valence_band_eV": 0.0}, "ground_state": {"method": "r²SCAN", "program": "dft", "energy_above_hull_meV_per_atom": 5, "magnetic_order": "none"}, "notes_on_the_results": {"notes": ["Three bands meet at the valence top.", "HSE06 puts the conduction bottom at Γ, so the electrons' masses may differ from these.", "The remaining notes are on the crystal's structure and ground state.", "The crystal lies 5 meV per atom above another structure of this formula, a measured one (COD 4518779) in space group P-42_1c."]}, "run_times": {"this_property": ["r²SCAN single point with band energies, 3 runs (8 atoms, 4×4×4 k-mesh): from 8 s (bands at 20 k-points) to 18 s (bands at 109 k-points) on 4 vCPUs (AMD EPYC), summing to 36 s.", "r²SCAN single point with band energies, 2 runs (8 atoms, 4×4×4 k-mesh, bands at 320 k-points): 9 to 10 s each on 16 vCPUs (AMD EPYC).", "BoltzTraP2, band interpolation and Boltzmann transport (8 atoms, 4 bands, 134 irreducible k-points): 4 s on 4 vCPUs (AMD EPYC).", "Together these used 7.7 vCPU-minutes."]}}